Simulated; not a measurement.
{"formula": "Cu3MnO6", "space_group": "Cmmm", "property": "magnetic ground state among collinear orders", "method": {"name": "r²SCAN+U (U = 1.7 eV on Mn)", "program": "dft", "known_error": "On oxides and halides with a U in our tests, it told rightly whether a magnet has a net moment or is an antiferromagnet in 158 of 184, missed measured ordered moments by 0.3 μB on average, and gave an order to 10 of 11 that really have none. Its competing phases and elements may have used one too. Put on one zero, their energies agreed within 0.13 meV per atom in nine of ten, but about one magnetic run in fifty ended in another state."}, "notes": ["The moments are spins alone, and a site's is that within a sphere whose radius is about 0.4 of its atom's shortest bond.", "A label such as Cu1 counts that element's sites, in the structure's order.", "Moments that are too large can reverse the polarisation's sign, as they do in iron.", "r²SCAN binds monovalent Cu in oxides too weakly against divalent Cu and the metal, by about 0.1 eV for each Cu atom in our test against measurement. So it makes Cu₂O unstable against CuO and Cu, though the real one is stable."], "caution": "Some of these results are doubtful; see the notes after them.", "values": {"magnetic_order": "ferrimagnetic", "kind_of_order_is_decided_in_this_method": false, "net_moment_μB_per_formula_unit": 0.48, "magnetisation_T": 0.056, "site_moments_μB": {"Cu1": -0.05, "Cu2": -0.87, "Mn": 3.42, "O1": -0.33, "O2": -0.24}, "spin_polarisation_at_fermi_level_percent": -5, "list_of_orders": [{"order": "the ground state's order (spins opposed in none of the Cu2–Cu2 pairs at 2.96 Å, all of the Cu2–Mn pairs at 3.31 Å and none of the Cu2–Cu2 pairs at 3.52 Å)", "energy_meV_per_magnetic_atom": -128}, {"order": "spins opposed in all of the Cu2–Cu2 pairs at 2.96 Å, half of the Cu2–Mn pairs at 3.31 Å and none of the Cu2–Cu2 pairs at 3.52 Å", "energy_meV_per_magnetic_atom": -94}, {"order": "spins opposed in all of the Cu2–Cu2 pairs at 2.96 Å, half of the Cu2–Mn pairs at 3.31 Å and all of the Cu2–Cu2 pairs at 3.52 Å", "energy_meV_per_magnetic_atom": -79}, {"order": "parallel spins", "energy_meV_per_magnetic_atom": 0}]}, "structure": {"cell": {"a": 7.014, "b": 9.553, "c": 2.949}, "sites": [["Cu", "2a", 0, 0, 0], ["Cu", "4f", 0.25, 0.25, 0.5], ["Mn", "2b", 0.5, 0, 0], ["O", "4j", 0, 0.3652, 0.5], ["O", "8p", 0.1896, 0.1275, 0]], "relaxed_in": "r²SCAN+U (U = 1.7 eV on Mn)", "starting_structure": "a calculated one from the Alexandria database"}, "ground_state": {"method": "r²SCAN+U", "program": "dft", "energy_above_hull_meV_per_atom": 80}, "notes_on_the_results": {"notes": ["By their coarse meshes of k-points, the list's energies can be several meV off.", "The polarisation is averaged over about 0.1 eV, and is negative since it favours the minority spin.", "Spins are parallel out to 2.95 Å, and opposed in all of the Cu2–Mn pairs at 3.31 Å and in none of the Cu2–Cu2 pairs at 3.51 Å.", "This is the lowest state found from 11 collinear starts. The list's distances and energies, per magnetic atom, are from rougher runs with fewer k-points, on the structure relaxed from parallel spins. With the two compared states relaxed and with the full k-points, this state lies 132 meV per magnetic atom below parallel spins. The list leaves out further states, from −71 up. The atoms that count as magnetic here are 2/3 of the Cu and all of the Mn.", "By our own fit to the orders' energies, the couplings compete. So a non-collinear order, which this search leaves out, may be lower.", "The electrons with a U may settle in several states, and this is the lowest that a search found in this cell.", "The crystal comes out as a metal with its U, which suits insulators: a U favours moments, and an order of charges or orbitals that would open a gap can be missed."]}}